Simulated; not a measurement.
{"formula": "CuInTeS", "space_group": "I2_12_12_1", "property": "surface energy and band edges", "of": {"face": "(0 0 1)", "terminations": ["2 Te, with In at 1.57 Å beneath it as cut", "In, with Cu at 0.20 Å beneath it as cut"]}, "method": {"name": "r²SCAN+rVV10 on a slab", "program": "dft"}, "notes": ["Those differ slightly, which adds to the error of any difference between the runs, and can by itself fail a check.", "The cut breaks 5.8 Cu–Te (2.59 Å) and 5.8 In–Te (2.76 Å) bonds per nm², for the two new faces together.", "The slab's two sides differ, so its energy and stress are their means, and any pair of numbers is in the order of the terminations.", "The slab is bare and stoichiometric. A learned potential (PET-OMat) chose its cut.", "The values leave out spin–orbit coupling.", "The remaining notes are on the crystal's structure and ground state.", "The ground state's two gaps alone don't show whether spin–orbit coupling has inverted the bands.", "r²SCAN+rVV10 puts Cu's and Ag's filled d levels too high, so such a compound's gap is typically 0.6 to 1.1 eV too narrow, and can close."], "caution": "Some of these results are doubtful; see the notes after them.", "values": {"mean_surface_energy_J_per_m2": null, "ionisation_energy_eV": null, "electron_affinity_eV": null}, "structure": {"cell": {"a": 5.834, "b": 5.889, "c": 11.711}, "sites": [["Cu", "4c", 0, 0.25, 0.1512], ["In", "4c", 0, 0.25, 0.6344], ["Te", "4b", 0.25, 0.4557, 0], ["S", "4a", 0.2295, 0, 0.25]], "relaxed_in": "r²SCAN+rVV10", "starting_structure": "a calculated one, made by putting other elements into a structure from the Materials Project or the Crystallography Open Database and relaxing it with the learned potential PET-OMat", "slab": {"atoms": 32, "thickness_A": 23.4, "surface_cell": {"a": 5.83, "b": 5.89, "gamma": 90.0}}}, "ground_state": {"method": "r²SCAN+rVV10", "program": "dft", "energy_above_hull_meV_per_atom": 47, "magnetic_order": "none"}, "notes_on_the_results": {"notes": ["As cut, the slab seems to have an electric field inside, from a polar cut or from charge that passes between its sides, and it wasn't relaxed. Another termination of this face needn't have one. Such a field tilts a slab's levels, and makes its energy depend on its thickness. So its figures are unreliable, and none is given as a value."], "on_the_method": {"known_error": "None applies, since it gives no value."}}, "run_times": {"this_property": ["The learned potential PET-OMat, first guess at the structure, which DFT may not use (8 atoms): 8 s on 4 vCPUs (AMD EPYC).", "The learned potential PET-OMat, screening and relaxations of candidate slabs, 3 runs (at most 128 atoms): from 62 s (1 face) to 5.8 min (14 faces) on 16 vCPUs (AMD EPYC), summing to 8.2 min.", "r²SCAN+rVV10 single point, 13 runs: from 12 s (24 atoms, 9 k-points, cell with vacuum) to 1.8 min (32 atoms, 100 k-points, cell with vacuum) on 16 vCPUs (AMD EPYC), summing to 8.5 min.", "r²SCAN+rVV10 single point (8 atoms, 150 k-points): 28 s on 4 vCPUs (AMD EPYC).", "r²SCAN+rVV10 single point, 7 runs: from 16 s (8 atoms, 140 k-points) to 3.8 min (48 atoms, 15 k-points, cell with vacuum) on 4 vCPUs, summing to 9.1 min.", "r²SCAN+rVV10 single point (48 atoms, 15 k-points, cell with vacuum): 1.7 min on 16 vCPUs (Intel Xeon).", "r²SCAN+rVV10 relaxation in a fixed cell, 2 runs (cell with vacuum, 6 steps): 34 s (24 atoms, 16 k-points) and 81 s (48 atoms, 8 k-points) on 16 vCPUs (AMD EPYC).", "r²SCAN+rVV10 relaxation in a fixed cell (48 atoms, 8 k-points, cell with vacuum, 7 steps): 6 s on one H100 GPU.", "r²SCAN+rVV10 relaxation in a fixed cell (24 atoms, 16 k-points, cell with vacuum, 5 steps): 3.0 min on 4 vCPUs (Intel Xeon Platinum 8488C).", "r²SCAN+rVV10 relaxation in a fixed cell, 4 runs (cell with vacuum): from 49 s (32 atoms, 16 k-points, 6 steps) to 95 s (64 atoms, 8 k-points, 7 steps) on 16 vCPUs (AMD EPYC), summing to 4.7 min.", "r²SCAN+rVV10 single point with band energies, 4 runs (cell with vacuum): from 63 s (32 atoms, 20 k-points, bands at 29 k-points) to 2.8 min (64 atoms, 15 k-points, bands at 18 k-points) on 16 vCPUs (AMD EPYC), summing to 7.8 min.", "r²SCAN+rVV10 single point with band energies, 2 runs (8 atoms, bands at 1 k-point): 9 s (75 k-points) and 13 s (5×5×5 k-mesh) on 4 vCPUs (AMD EPYC).", "HSE06 single point (8 atoms, 75 k-points): 14 s on 16 vCPUs (AMD EPYC).", "HSE06 single point (8 atoms, 75 k-points): 46 s on 16 vCPUs (AMD EPYC).", "HSE06 single point with band energies (8 atoms, 75 k-points, bands at 4 k-points): 24 s on 16 vCPUs (AMD EPYC).", "HSE06 single point, 4 runs (cell with vacuum): from 66 s (24 atoms, 9 k-points) to 4.2 min (48 atoms, 6 k-points) on 16 vCPUs (AMD EPYC), summing to 9.8 min.", "Together these used 13 vCPU-hours and 6 s of an H100.", "These runs were for 5 cuts of its faces together."]}}